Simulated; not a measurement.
{"formula": "La4Bi2S9", "space_group": "Pnma", "property": "point defect", "of": {"defect": "Bi vacancy", "site": ["Bi", "4c", 0.4344, 0.25, 0.4445]}, "method": {"name": "r²SCAN+rVV10 supercell at one k-point, searched from several starting structures in PBEsol, corrected for its size, and set against HSE06's band edges", "program": "VASP 6.6.1, with our DFT code for the band edges and the permittivity, and pydefect 0.10.1 for the correction"}, "notes": ["Charges from +1 to −3 were calculated, in a supercell of 180 atoms whose images lie 12.1 Å apart. There, at one mean-value k-point, away from Γ, VASP relaxed 36 defect structures with PBEsol, and then, with r²SCAN+rVV10, the best at each charge that the defect held. A relaxation stops, often at its first step in the second functional, once it is predicted to gain under 4 meV more in the first or 8 meV in the second, and that gain is counted. One that runs out of steps may have up to 50 meV left. The size correction (after Kumagai and Oba) uses a static permittivity of 23 to 30 by axis. Of two sites it is on the one that is lowest at a charge of −3, by 0.44 eV in PBEsol. Its other charges were started only there, and on another site its levels may differ.", "Only the nearest neighbours are listed, so longer bonds may be left out."], "caution": "Some of these results are doubtful; see the notes after them.", "values": {"host_band_gap_eV": 1.71, "stable_charges": [1, -1, -3], "further_charges_may_be_stable": true, "transition_levels": [{"charges": "+1/-1", "above_valence_band_eV": 0.7, "below_conduction_band_eV": 1.01}, {"charges": "-1/-3", "above_valence_band_eV": 0.95, "below_conduction_band_eV": 0.75}], "formation_energy_with_fermi_level_at_valence_band_top_eV": {"+1": 1.4, "-1": 2.8, "-2": 3.94, "-3": 4.71}, "formation_energy_with_fermi_level_in_mid_gap_eV": 1.94, "growth_for_these_energies": {"favours_the_defect": "most", "chemical_potentials_from_elements_at_0_K_eV": {"Bi": -0.56}, "in_equilibrium_with": ["the phases into which the crystal would decompose, in its place", "solid La₂S₃ from the Materials Project", "solid LaBiS₃ (structure by analogy)", "solid LaS₂ from the Materials Project"]}, "opposite_growth": {"chemical_potentials_from_elements_at_0_K_eV": {"Bi": 0.0}, "in_equilibrium_with": ["the phases into which the crystal would decompose, in its place", "elemental Bi"], "adds_to_formation_energy_eV": 0.56}, "capture_of_a_carrier": {"charge_before": -2, "captures": "electron", "zero_phonon_line_eV": 0.94, "relaxation_energy_eV": 0.43, "mean_phonon_energy_meV": 27, "huang_rhys_factor": 15.9, "classical_barrier_to_nonradiative_capture_eV": 0.15, "emission_peak_if_radiative_eV": 0.51, "emission_width_at_300_K_eV": 0.37}}, "structure": {"cell": {"a": 28.467, "b": 4.025, "c": 12.907}, "sites": [["La", "4c", 0.0509, 0.25, 0.2444], ["La", "4c", 0.1866, 0.25, 0.1124], ["La", "4c", 0.3075, 0.25, 0.9319], ["La", "4c", 0.3206, 0.25, 0.2674], ["Bi", "4c", 0.0606, 0.25, 0.5742], ["Bi", "4c", 0.4344, 0.25, 0.4445], ["S", "4c", 0.1341, 0.25, 0.9013], ["S", "4c", 0.1453, 0.25, 0.322], ["S", "4c", 0.1574, 0.25, 0.598], ["S", "4c", 0.2558, 0.25, 0.7358], ["S", "4c", 0.2687, 0.25, 0.469], ["S", "4c", 0.3881, 0.25, 0.6286], ["S", "4c", 0.4396, 0.25, 0.2115], ["S", "4c", 0.4602, 0.25, 0.9049], ["S", "4c", 0.4987, 0.25, 0.6119]], "relaxed_in": "r²SCAN+rVV10", "starting_structure": "a calculated one from the Materials Project"}, "ground_state": {"method": "r²SCAN+rVV10", "program": "our DFT code", "energy_above_hull_meV_per_atom": 13, "magnetic_order": "none"}, "notes_on_the_results": {"notes": ["Aligned by the mean electrostatic potential, HSE06's valence-band top lies 0.32 eV below r²SCAN+rVV10's, and its conduction-band bottom 0.12 eV above r²SCAN+rVV10's, whose gap is 1.27 eV with the supercell's settings. These values leave out spin–orbit coupling, which narrows the ground state's gap by 0.03 eV. Unless it is said below, a deep level stays put while those edges move, so its depth changes by that edge's shift.", "The level (+1/−1) is where those two charges cross, but the charge 0 may be stable between them, since its hole might trap itself in so polar a crystal, and no distortion that would trap it was calculated. The charge of +1 may not be stable at all, since the state at a charge of 0 may lie lower. The level (−1/−3) takes more than one electron at once (negative U), and there the charge −2 lies 0.19 eV higher.", "At a charge of −3, its 7 nearest S (at first 2.72 to 3.01 Å away) move about 0.05 Å outwards. At a charge of −1, its 7 nearest S (at first 2.72 to 3.01 Å away) move by up to 0.1 Å outwards and 0.4 Å inwards, and two S have formed a bond of 2.10 Å. At a charge of +1, one S atom nearby moves 2.8 Å, into the empty site, and then has 2 S at 2.10 Å.", "These energies put the crystal 13 meV per atom above its competing phases of other formulas, which is within the functional's error, so it is taken as level with them, which narrows the chemical potentials' range or fixes them.", "At a charge of −2 the defect can capture an electron from the conduction-band bottom, which frees 0.94 eV. The atoms then move, by 3.0 amu^½ Å in mass-weighted distance, and give 0.43 eV to phonons, so the emission peaks at 0.51 eV. Of that relaxation, 0.06 eV is the correction for the cell's size, mostly for the ions' polarisation beyond it. The motion and its forces are only those within the cell. By the forces that set off that motion, the phonons' mean energy is 27 meV, and so the Huang–Rhys factor is 16. That makes the band 0.25 eV wide at half its height in the cold, and 0.37 eV at 300 K. The two states' parabolas cross 0.15 eV up, which is the classical barrier to capture without light. Any error in HSE06's gap passes into these energies. This capture is at the level (−2/−3), 0.77 eV above the valence-band top and 0.94 eV below the conduction-band bottom. That isn't among the levels above, since the state at a charge of −2 misses being stable by 0.19 eV where it comes nearest. In that state, with one unpaired electron and 73% of the atoms' spin on two S, its 7 nearest S (at first 2.72 to 3.01 Å away) move by under 0.05 Å on average. Stiff modes rule the phonons' mean energy, so the Huang–Rhys factor is a lower bound. In our tests in GaN, this method's emission peaks were 0.15 to 0.9 eV too low.", "At a charge of −1 or above, the vacancy's holes can bond the anions around it in many ways. So further starting structures brought those anions together, or moved one towards the empty site. The most promising new structures, if any, were also relaxed in r²SCAN+rVV10, and count where it finds them clearly lower. A still lower one isn't ruled out. Much of the conduction-band bottom lies on La, whose 4f levels r²SCAN+rVV10 misplaces, so the defect's levels are less sure than usual.", "These further numbers aren't settled. With a calculated band mass of 0.93 free-electron masses, a hydrogen-like model would bind the hole at a charge of 0 by roughly 0.018 eV.", "With the Fermi level less than 0.14 eV below the conduction-band bottom its energy is below zero, so it would form until it had pushed the Fermi level back.", "The remaining notes are on the crystal's structure and ground state.", "Spin–orbit coupling narrows the gap in r²SCAN+rVV10 little, if at all. In our tests on such compounds of Pb, Bi or Po, that gap was typically 20 to 30% narrower than HSE06's, which may itself be too wide."], "on_the_method": {"known_error": "This sort of defect wasn't checked systematically, but donors' levels deeper than 0.1 eV were 0.4 eV from measured ones on average, and anion vacancies' 0.6 eV; formation energies were 0.5 eV off for Schottky and Frenkel pairs, nearly all in halides, and a like calculation of neutral oxygen vacancies was 0.8 eV off."}}, "run_times": {"this_property": ["Our DFT code, r²SCAN single point, 2 runs (60 atoms): 23 s (10 k-points) and 47 s (28 k-points) on 16 vCPUs (AMD EPYC).", "Our DFT code, r²SCAN single point with band energies, 2 runs (60 atoms, 10 k-points): 35 s (bands at 9 k-points) and 99 s (bands at 40 k-points) on 16 vCPUs (AMD EPYC).", "Our DFT code, HSE06 single point (60 atoms, 6 k-points): 12 min on 32 vCPUs (AMD EPYC).", "Our DFT code, r²SCAN single point with band energies (60 atoms, 21 k-points, bands at 4 k-points): 21 s on 16 vCPUs (AMD EPYC).", "Our DFT code, r²SCAN DFPT Γ-point phonons, permittivity and Born charges with their ground state (60 atoms, 16 k-points, further k-points of its own for the field's response): 15 min on 16 vCPUs (AMD EPYC).", "pydefect, finite-size charge corrections, 48 runs: 2 to 19 s each on 4 vCPUs, summing to 3.3 min.", "Its runs, timed or not, include those on the perfect crystal, and any on an element, but not those behind its hull of competing phases."]}}